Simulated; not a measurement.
{"step": "Al(CH3)Cl* → Al(CH3)* + Cl*", "face": "RhAl(110)", "about": "Part of a network of reactions for the thermal atomic layer deposition of RhAl on itself. The slab was cut from the crystal at rev-vdW-DF2's lattice (a = 2.990 Å), and is 6.4 Å thick, with its lowest 50% of atoms held and Al and Rh outermost. In rev-vdW-DF2 it had the lowest surface energy of 8 endings of 5 low-index faces that aren't polar, each in its smallest cell, at chemical potentials midway between those of the film's equilibria with its two neighbouring solids. In rev-vdW-DF2's tests of this slab with Cl, CO and an adatom, a finer k-mesh than the energies' moved an energy of adsorption by up to 0.04 eV (2.3%), a wider cell (where the site was the same) by 0.009 eV (0.5%), and more held layers by 0.06 eV (3.7%), where the percentages are of those energies' mean size.", "method": "Plane-wave PAW DFT in our DFT code. rev-vdW-DF2 made the structures and vibrations, from starts that learned potentials proposed, and r²SCAN+rVV10, optB88-vdW and RPBE are single points on those structures. optB88-vdW is close kin to rev-vdW-DF2, so their agreement shows little, and RPBE has no dispersion, so it binds large fragments too weakly. A star marks what is adsorbed. Each fragment is alone in its cell on a clean face, where a film that grows is crowded and rough. Energies are electronic, with no zero-point energy unless they say so. The slab is Al32Rh32, with its lowest 32 atoms held, in a cell of 1.01 nm² by 25 Å, with a dipole correction. Its k-mesh is 2×2 shifted for structures and 3×3 for energies, which are extrapolated from a Gaussian smearing of 0.2 eV. Each energy had a search for lower electronic states. rev-vdW-DF2's also tested for a magnet, and the other methods have spin only where it found one. Wavenumbers are with the slab held still, so by the reduced mass the stretch of a bond to one of its atoms is too low, by up to about half where that atom is much the lighter. Reactants and products are each at their lowest found, and apart, from runs that aren't among those timed here. Atoms count as bonded within 1.22 times the sum of their covalent radii plus 0.1 Å, and hollows of different stacking aren't told apart.", "search": "The learned potential PET-MAD began 18 scans and 40 guesses with the bonds half made, and refined the lowest, which it also tried at 24 other places. Another learned potential climbed from 32 copies of the lowest tops. DFT tried 2 of the lowest paths, and a lower one may exist. Moves between sites and conformers are taken to be faster than the step. One calculator jumped between all these structures, which is the likely cause of any warning on its trajectory's energy.", "known_errors": ["Against 15 barriers of small molecules on Ru, Rh, Ir and NiAl, derived from measurements (three are those of functionals that match molecular beams, one of them RPBE), the mean absolute error was 0.41 eV (46% of the mean size) in rev-vdW-DF2, 0.50 (55%) in r²SCAN+rVV10, 0.35 (39%) in optB88-vdW and 0.16 (18%) in RPBE. On average rev-vdW-DF2 put the 7 from the gas 0.56 eV (77%) too low, the 5 splittings on the surface 0.29 eV (31%) too low and the 3 recombinations 0.28 eV (22%) too high. In rev-vdW-DF2, 29 differences between them of over 0.2 eV (0.87 on average) were 58% off, and 86% had the right sign. So rev-vdW-DF2 missed our pass mark (0.2 eV and 25%, with differences under 50% off and 85% right in sign). RPBE met it. Trends between faces are barely tested. No measured case had a halogen, a precursor or a large ligand, or was on Mo or a silicide.", "In all 26 whole reactions that were checked against tabulated enthalpies (of metal halides, carbonyls and RuO₄), all four methods put the way from the gaseous precursor to the film too far uphill, by a mean 1.6 to 1.9 eV a molecule (47% to 57% of the mean size). Their spread doesn't show this error, and how it's shared among the steps is unknown.", "A random 162 steps were searched again on PET-MAD alone, about three times as hard and from another seed. In rev-vdW-DF2 its top was over 0.1 eV lower (about 14% of a typical barrier) in 24, and that much higher in 11. Only 10 of the lower ones were converged saddles that lead to the products, and those were at most 0.5 eV lower.", "As a test of the program alone, VASP made r²SCAN+rVV10 single points on the same structures for 1099 steps of smaller fragments without spin. Its barriers differed from our DFT code's by a mean 0.004 eV (0.6% of their mean size), and by at most 0.03."], "outcome": "The top is a saddle that was converged on DFT's forces, with a negative curvature along its mode. DFT relaxations from its two sides gave the structures before and after it. Those could stop at 0.05 eV/Å, so either may be a shelf and no true minimum.", "top_above_the_reactants_eV": {"rev-vdW-DF2": 0.08, "r²SCAN+rVV10": 0.03, "optB88-vdW": 0.11, "RPBE": 0.14, "range": "0.11 eV, of values near zero (0.08 eV without RPBE)"}, "reaction_energy_eV": {"rev-vdW-DF2": -0.06, "r²SCAN+rVV10": -0.17, "optB88-vdW": 0.01, "RPBE": 0.04, "range": "0.21 eV, of values near zero (0.18 eV without RPBE)", "signs": "differ, but only by RPBE's"}, "rates": {"about": "By transition-state theory, at kT/h over the highest in free energy of the top and the two sides, with no tunnelling, diffusion or count of equivalent paths. Where two fragments meet, a constant is per site, and is to be multiplied by both coverages. The adsorbate's atoms vibrate harmonically on a rigid slab, with imaginary modes and those under 50 cm⁻¹ raised to that, which understates the entropy of what is loosely bound.", "°C": [200, 300, 400], "forward": {"rev-vdW-DF2_zero_point_change_to_the_top_eV": -0.01, "rev-vdW-DF2_prefactor_over_the_top_at_300_°C_per_s": "3.4e+12", "log10_rate_constant_per_s": {"rev-vdW-DF2": [11.8, 11.9, 12.0], "r²SCAN+rVV10": [12.3, 12.4, 12.4], "optB88-vdW": [11.5, 11.7, 11.8], "RPBE": [11.1, 11.3, 11.5], "range": [1.2, 1.1, 0.9], "range_without_RPBE": [0.8, 0.7, 0.6]}}, "backward": {"rev-vdW-DF2_zero_point_change_to_the_top_eV": 0.0, "rev-vdW-DF2_prefactor_over_the_top_at_300_°C_per_s": "2.4e+12", "log10_rate_constant_per_s": {"rev-vdW-DF2": [10.9, 11.2, 11.4], "r²SCAN+rVV10": [10.3, 10.6, 10.9], "optB88-vdW": [11.3, 11.5, 11.7], "RPBE": [11.3, 11.5, 11.6], "range": [1.0, 0.9, 0.8], "range_without_RPBE": [1.0, 0.9, 0.8]}}}, "in_rev-vdW-DF2": {"apart": {"Al(CH3)Cl*": "Al to 2 Al and 2 Rh; Cl to 1 Al", "Al(CH3)*": "Al to 2 Al and 2 Rh", "Cl*": "Cl to 1 Al and 2 Rh"}, "along_the_path": {"before": {"eV_against_the_top_on_the_structures_mesh": -0.09, "parting_Al1–Cl6_Å": 2.31, "bonded": "Al to 2 Al and 2 Rh; Cl to 1 Al"}, "top": {"eV_against_the_top_on_the_structures_mesh": 0.0, "parting_Al1–Cl6_Å": 2.71, "bonded": "Al to 2 Al and 2 Rh; Cl to 1 Al"}, "after": {"eV_against_the_top_on_the_structures_mesh": -0.11, "parting_Al1–Cl6_Å": 3.44, "bonded": "Al to 2 Al and 2 Rh; Cl to 1 Al and 2 Rh"}}, "at_the_top": {"bonds_to_the_slab_Å": {"Al1–Rh(s)": [2.51, 2.51], "Al1–Al(s)": [2.76, 3.04], "Cl6–Al(s)": [2.36]}, "own_bonds_Å": {"Al1–C2": 1.95, "C2–H3": 1.1, "C2–H4": 1.1, "C2–H5": 1.1, "Al1–Cl6": 2.71}, "bader_charge_e": 0.4, "bader_charges_e": {"Al1": 1.85, "C2": -0.73, "H3": 0.02, "H4": 0.02, "H5": 0.01, "Cl6": -0.77}, "work_function_eV": {"clean": 5.05, "with_it": 4.94}, "d_band_centre_of_the_bonded_atoms_when_clean_eV": -1.61, "largest_move_of_a_slab_atom_Å": 0.08, "wavenumbers_cm-1": "74i 42 72 89 100 138 143 216 241 624 640 653 1168 1392 1393 2935 3014 3017", "structure_Å": "Al1 0.00 0.00 1.90; C2 -0.33 0.23 3.81; H3 -0.51 -0.74 4.29; H4 0.53 0.71 4.30; H5 -1.21 0.87 3.97; Cl6 2.19 -1.58 2.16; Al(s) 1.59 -1.11 -0.07; Al(s) -1.92 1.37 -0.02; Rh(s) 0.68 1.32 -0.13; Rh(s) -1.01 -1.07 -0.13"}}, "run_times": ["a search for a fragment's poses with the learned potential PET-MAD (70 atoms): 382 s on 16 vCPUs (AMD EPYC).", "a search for a step's saddles with the learned potential PET-MAD (70 atoms): 800 s on 16 vCPUs (Intel Xeon).", "rev-vdW-DF2 search for a saddle and its ends in our DFT code, with the learned potential PET-MAD choosing the steps, 2 runs (70 atoms): 236 to 304 s each on 16 vCPUs (Intel Xeon).", "rev-vdW-DF2 relaxation of a slab in our DFT code (64 atoms): 21 s on 16 vCPUs (AMD EPYC).", "rev-vdW-DF2 single point on a slab in our DFT code, with a search for lower electronic states, 3 runs (64 to 70 atoms): 12 to 175 s each on 16 vCPUs (AMD EPYC).", "r²SCAN+rVV10 single point on a slab in our DFT code, with a search for lower electronic states, 2 runs (64 to 70 atoms): 72 to 126 s each on 16 vCPUs (AMD EPYC, Intel Xeon).", "optB88-vdW single point on a slab in our DFT code, with a search for lower electronic states, 2 runs (64 to 70 atoms): 21 to 37 s each on 16 vCPUs (AMD EPYC).", "RPBE single point on a slab in our DFT code, with a search for lower electronic states, 2 runs (64 to 70 atoms): 18 to 23 s each on 16 vCPUs (AMD EPYC).", "searches for saddles and their ends with a learned potential, and not DFT (70 atoms): 21 s on one shared H100.", "rev-vdW-DF2 force constants of an adsorbate by finite differences in our DFT code (70 atoms): 390 s on 16 vCPUs (AMD EPYC)."]}